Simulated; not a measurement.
{"formula": "La2NiPd3Al4", "space_group": "P-4m2", "property": "Bader charges", "method": {"name": "r²SCAN, with Bader's analysis of the density", "program": "our DFT code", "known_error": "In our tests on over 100 crystals, our DFT code's and VASP's mean charges of an element differed by 0.01 e in the median, and by about 0.3 e at most, in perchlorates, where our DFT code's match a calculation with all the electrons."}, "notes": ["Sites are numbered by element in the order of the structure's list, and are given only where an element's atoms differ by 0.05 e or more.", "A Bader charge is not an oxidation state: in a salt it's usually smaller, and in an alloy it also counts how the atoms share the space.", "Our own script averages the atoms' charges, and gives any maximum of the density on a bond between two like atoms of a non-metal or metalloid to those atoms.", "Electrons between the atoms, as in an electride, count as an atom's unless the density has a maximum there."], "structure": {"cell": {"a": 4.394, "c": 9.984}, "sites": [["La", "2g", 0, 0.5, 0.2418], ["Ni", "1a", 0, 0, 0], ["Pd", "1b", 0.5, 0.5, 0], ["Pd", "2g", 0, 0.5, 0.632], ["Al", "1c", 0.5, 0.5, 0.5], ["Al", "1d", 0, 0, 0.5], ["Al", "2g", 0, 0.5, 0.886]], "relaxed_in": "r²SCAN", "starting_structure": "a calculated one from the Alexandria database"}, "values": {"mean_charges_e": {"La": 1.54, "Ni": -1.38, "Pd": -2.37, "Al": 1.35}, "charges_of_unlike_sites_e": {"Pd1": -1.93, "Pd2": -2.59}, "mean_basin_volumes_Å3": {"La": 21.9, "Ni": 20.8, "Pd": 29.1, "Al": 10.2}}, "ground_state": {"method": "r²SCAN", "program": "our DFT code", "energy_above_hull_meV_per_atom": 50, "magnetic_order": "none"}, "run_times": {"this_property": ["Our DFT code, r²SCAN single point with Bader charges (10 atoms, 486 k-points): 50 s on 4 vCPUs (AMD EPYC)."]}}